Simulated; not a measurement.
{"material": "amorphous Sn₄₉Al₂₆Si₁₆Zn₉ oxide", "family": "amorphous oxide semiconductors", "design": {"base": "Sn", "second": "Zn", "second_percent": 9, "third": "Si", "third_percent": 16, "fourth": "Al", "fourth_percent": 26}, "nominal_atomic_percent": {"Al": 9.35, "O": 64.03, "Si": 5.76, "Sn": 17.63, "Zn": 3.24}, "method": "One cell of this glass, which learned potentials quenched from the melt and DFT then relaxed. One cell's values scatter about the glass's. Springs kept the hot anions from pairing. So fast a quench leaves more disorder than a real glass has, and the composition may really crystallise or unmix. VASP then calculated the cells in r²SCAN+rVV10 at one k-point, without spin. A cell counts as relaxed if no force is over 0.15 eV/Å. A learned potential proposes how the ions follow a strain or a field, and directions in which it slides are pinned. That can leave one cell's modulus a fifth too high. The moduli are Voigt's averages, an upper bound. Neighbours are counted within 1.32 times the cation's usual distance to its three nearest anions, and their means are over the cations. The mean bond length averages each kind of bond's median. The formation energy is from the elements' crystals and molecules, whose runs had their own cutoff and k-meshes, with no correction. The electrons' responses are plain r²SCAN's. The spectrum is of independent electrons on a finer mesh, with the empty bands raised by HSE06's shift. Tauc's line is fitted where α is 30,000 to 200,000 per cm, and no gap is given where it ends well below the cells' lowest transitions. The index is at 633 nm, from ε∞ in a finite field, with that spectrum's dispersion.", "check_against_measurements": {"summary": "Against measurements on dense films and bulk glasses of oxides and oxynitrides, this method's mean error, and its root-mean-square error in a change, were: density 1% low and 5% (45 cases); Young's modulus 18% low and 21% (29 cases); index 1% high and 3% (34 cases); dielectric constant κ 3% low and 37% (76 cases); Tauc gap 13% low and 23% (31 cases, and 1 with no value). Over amorphous materials of all sorts, they were 1% high and 2% for 50 bond lengths, and 1% high and 13% for 53 coordination numbers. No formation energy or thermal conductivity was compared.", "properties": {"density": {"bar": "met", "least_change_taken_as_resolved": "12%"}, "Young's modulus": {"bar": "missed, with an error in a change of 21% (23% among films), against a bar of 11% and 64% for predicting no change", "least_change_taken_as_resolved": "26%"}, "refractive index": {"bar": "missed, with an error in a change of 4.1% among films, against a bar of 3.5% and 19% for predicting no change", "least_change_taken_as_resolved": "7%"}, "dielectric constant κ": {"bar": "missed, with an error in a change of 37% (45% among films), against a bar of 15% and 90% for predicting no change", "least_change_taken_as_resolved": "57%"}, "mean bond length": {"bar": "missed, with an error in a change of 2.7% among films, against a bar of 2% and 22% for predicting no change", "least_change_taken_as_resolved": "4%"}, "mean coordination number": {"bar": "missed, with an error in a change of 13% (15% among films), against a bar of 10% and 69% for predicting no change", "least_change_taken_as_resolved": "17%"}}}, "atoms_in_the_cell": {"Al": 8, "O": 64, "Si": 6, "Sn": 18, "Zn": 4}, "density_g_per_cm3": 5.187, "youngs_modulus_gpa": 127.504, "mean_coordination": 5.278, "mean_bond_length_angstrom": 1.971, "formation_energy_ev_per_atom": -2.21, "bulk_modulus_gpa": 107.443, "shear_modulus_gpa": 48.957, "failures": [], "structure_from_the_learned_potential": {"cubic_cell_side_angstrom": 10.68, "positions_angstrom": {"Al": [[9.21, 5.056, 5.307], [8.652, 6.728, 7.512], [6.126, 4.384, 0.894], [6.823, 6.317, 2.93], [8.533, 3.914, 3.005], [0.106, 0.004, 6.788], [6.088, 8.482, 7.369], [2.13, 9.008, 0.589]], "O": [[1.873, 0.387, 6.0], [1.305, 7.828, 10.146], [0.644, 10.079, 0.566], [4.608, 0.464, 0.927], [5.071, 2.957, 1.167], [5.077, 8.266, 8.856], [7.531, 6.104, 8.855], [8.752, 10.232, 9.218], [1.632, 1.32, 2.494], [3.597, 5.258, 5.448], [10.284, 5.362, 0.164], [8.835, 4.642, 7.152], [10.054, 3.369, 2.253], [9.846, 7.218, 8.834], [10.348, 1.88, 6.833], [7.675, 2.189, 7.426], [2.707, 2.39, 10.45], [0.163, 8.902, 6.402], [0.582, 10.4, 8.469], [2.978, 6.652, 2.847], [7.371, 1.379, 10.655], [6.118, 10.655, 8.869], [5.503, 4.691, 9.917], [5.04, 7.258, 6.582], [7.434, 5.627, 1.204], [4.286, 2.006, 5.766], [1.095, 6.389, 7.137], [6.57, 1.519, 5.22], [3.314, 5.221, 7.957], [10.359, 1.271, 4.145], [9.096, 8.231, 0.546], [2.62, 8.333, 7.086], [2.673, 5.274, 10.439], [5.612, 6.172, 4.302], [5.465, 3.661, 3.958], [6.94, 7.987, 2.786], [5.582, 9.901, 6.387], [0.672, 4.318, 8.336], [9.262, 6.729, 5.833], [7.483, 3.137, 1.797], [1.738, 8.954, 2.454], [8.626, 3.366, 4.683], [1.497, 7.48, 4.748], [2.833, 10.136, 10.043], [9.285, 0.545, 1.524], [5.168, 5.52, 1.911], [5.303, 2.767, 8.381], [0.308, 4.55, 4.991], [6.759, 9.575, 0.312], [3.727, 0.575, 7.509], [2.552, 2.79, 7.739], [9.612, 9.187, 3.386], [6.101, 4.835, 6.613], [4.625, 1.352, 3.251], [3.588, 8.981, 4.309], [3.783, 8.281, 0.785], [7.738, 8.199, 7.17], [9.053, 10.48, 6.088], [2.612, 3.661, 2.773], [7.153, 0.19, 2.958], [8.365, 3.655, 9.722], [2.052, 2.831, 5.411], [10.504, 2.08, 9.882], [8.272, 5.498, 3.667]], "Si": [[2.792, 1.724, 6.519], [5.166, 5.85, 5.826], [7.394, 10.618, 9.884], [2.492, 8.025, 3.586], [5.262, 2.183, 4.486], [1.264, 7.765, 6.32]], "Sn": [[6.857, 4.171, 8.331], [3.697, 3.748, 9.314], [9.162, 2.351, 0.619], [0.947, 5.942, 9.524], [0.196, 10.541, 2.597], [8.646, 6.38, 10.521], [8.662, 1.608, 5.538], [10.327, 9.109, 9.711], [4.72, 9.612, 10.289], [0.834, 2.913, 3.743], [5.79, 1.169, 7.24], [8.072, 9.334, 2.057], [3.323, 1.999, 1.639], [3.99, 4.987, 3.463], [9.748, 3.099, 8.286], [6.216, 1.343, 1.739], [3.582, 9.748, 6.112], [1.842, 4.545, 6.582]], "Zn": [[3.711, 6.426, 0.887], [3.771, 7.043, 8.175], [9.045, 8.635, 5.372], [1.537, 0.916, 9.711]]}}, "structure_relaxed_by_dft": {"cubic_cell_side_angstrom": 10.681, "positions_angstrom": {"Al": [[9.205, 5.057, 5.307], [8.657, 6.734, 7.508], [6.124, 4.395, 0.893], [6.819, 6.32, 2.934], [8.533, 3.914, 3.004], [0.111, 0.003, 6.78], [6.091, 8.483, 7.372], [2.131, 8.996, 0.592]], "O": [[1.867, 0.383, 5.99], [1.317, 7.816, 10.143], [0.638, 10.06, 0.567], [4.618, 0.465, 0.928], [5.06, 2.971, 1.169], [5.083, 8.271, 8.863], [7.534, 6.104, 8.852], [8.755, 10.234, 9.219], [1.635, 1.313, 2.487], [3.589, 5.261, 5.448], [10.277, 5.364, 0.167], [8.834, 4.648, 7.148], [10.055, 3.367, 2.251], [9.851, 7.224, 8.83], [10.349, 1.878, 6.823], [7.683, 2.183, 7.439], [2.711, 2.385, 10.448], [0.169, 8.905, 6.4], [0.583, 10.406, 8.464], [2.984, 6.653, 2.841], [7.374, 1.383, 10.659], [6.113, 10.664, 8.875], [5.501, 4.7, 9.918], [5.046, 7.258, 6.591], [7.434, 5.639, 1.2], [4.286, 2.008, 5.779], [1.1, 6.39, 7.142], [6.57, 1.522, 5.23], [3.307, 5.223, 7.968], [10.364, 1.266, 4.137], [9.093, 8.242, 0.545], [2.629, 8.333, 7.094], [2.664, 5.246, 10.457], [5.613, 6.172, 4.305], [5.46, 3.661, 3.961], [6.949, 7.997, 2.811], [5.581, 9.904, 6.398], [0.654, 4.32, 8.333], [9.259, 6.733, 5.826], [7.477, 3.149, 1.795], [1.747, 8.959, 2.456], [8.634, 3.362, 4.68], [1.518, 7.482, 4.752], [2.832, 10.137, 10.054], [9.293, 0.55, 1.515], [5.177, 5.523, 1.922], [5.306, 2.77, 8.387], [0.3, 4.547, 4.997], [6.761, 9.578, 0.316], [3.718, 0.576, 7.513], [2.539, 2.787, 7.745], [9.613, 9.189, 3.381], [6.091, 4.829, 6.619], [4.617, 1.348, 3.256], [3.605, 8.986, 4.308], [3.792, 8.275, 0.787], [7.743, 8.206, 7.182], [9.059, 10.476, 6.084], [2.608, 3.657, 2.772], [7.155, 0.206, 2.961], [8.364, 3.657, 9.722], [2.054, 2.83, 5.405], [10.504, 2.077, 9.875], [8.262, 5.494, 3.67]], "Si": [[2.783, 1.723, 6.52], [5.161, 5.85, 5.828], [7.394, 10.622, 9.883], [2.507, 8.028, 3.582], [5.258, 2.179, 4.492], [1.269, 7.765, 6.323]], "Sn": [[6.858, 4.177, 8.337], [3.7, 3.744, 9.317], [9.165, 2.355, 0.614], [0.952, 5.929, 9.533], [0.199, 10.538, 2.584], [8.645, 6.396, 10.52], [8.661, 1.602, 5.535], [10.333, 9.11, 9.703], [4.719, 9.616, 10.293], [0.836, 2.912, 3.742], [5.785, 1.172, 7.248], [8.065, 9.345, 2.059], [3.322, 1.988, 1.635], [3.983, 4.983, 3.46], [9.74, 3.091, 8.279], [6.216, 1.358, 1.74], [3.584, 9.75, 6.113], [1.836, 4.545, 6.585]], "Zn": [[3.717, 6.417, 0.873], [3.773, 7.042, 8.189], [9.051, 8.634, 5.354], [1.558, 0.925, 9.683]]}}, "run_times": ["melt and quench on the learned potential PET-MAD-S 1.6 (with VASP's single points, to correct its pressure), 6 runs (100 to 103 atoms): 1,727 to 5,106 s each on 16 vCPUs (AMD EPYC, Intel Xeon).", "r²SCAN+rVV10 relaxation in VASP, 6 runs (100 to 103 atoms): 587 to 898 s each on 16 vCPUs (AMD EPYC, Intel Xeon).", "r²SCAN response to a field in VASP, 4 runs (100 to 103 atoms): 928 to 2,729 s each on 16 vCPUs (AMD EPYC, Intel Xeon).", "r²SCAN+rVV10 force constants in VASP, 4 runs (100 to 103 atoms): 1,483 to 2,326 s each on 16 vCPUs (AMD EPYC, Intel Xeon).", "r²SCAN+rVV10 elastic constants in VASP, 6 runs (100 to 103 atoms): 2,012 to 4,490 s each on 16 vCPUs (AMD EPYC, Intel Xeon).", "HSE06 levels in VASP, 4 runs (100 to 103 atoms): 219 to 265 s each on 16 vCPUs (AMD EPYC, Intel Xeon).", "r²SCAN optical spectrum in VASP, 4 runs (100 to 103 atoms): 1,310 to 2,681 s each on 16 vCPUs (AMD EPYC, Intel Xeon)."]}